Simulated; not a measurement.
{"fragment": "NiCp(NO)", "formula": "NiC5H5NO", "covered_by": "Al*, 12 in the cell, or 12.8 a nm²", "abbreviations": {"Cp": "cyclopentadienyl, C5H5"}, "face": "NiAl(110)", "about": "Part of a network of reactions for the thermal atomic layer deposition of NiAl on itself. The slab was cut from the crystal at rev-vdW-DF2's lattice (a = 2.881 Å), and is 6.2 Å thick, with its lowest 50% of atoms held and Al and Ni outermost. In rev-vdW-DF2 it had the lowest surface energy of 8 endings of 5 low-index faces that aren't polar, each in its smallest cell, at chemical potentials midway between those of the film's equilibria with its two neighbouring solids. In rev-vdW-DF2's tests of this slab with Cl, CO and an adatom, a finer k-mesh than the energies' moved an energy of adsorption by up to 0.02 eV (1.2%), a wider cell (where the site was the same) by 0.01 eV (1.1%), and more held layers by 0.04 eV (2.9%), where the percentages are of those energies' mean size.", "method": "Plane-wave PAW DFT in our DFT code. rev-vdW-DF2 made the structures and vibrations, from starts that learned potentials proposed, and r²SCAN+rVV10, optB88-vdW and RPBE are single points on those structures. optB88-vdW is close kin to rev-vdW-DF2, so their agreement shows little. RPBE has no dispersion, so it binds large fragments too weakly, to the slab and to each other. A star marks what is adsorbed. Energies are electronic, with no zero-point energy unless they say so. PET-MAD ran with D3 dispersion. The slab is Al32Ni32, with its lowest 32 atoms held, in a cell of 0.94 nm² by 25 Å, with a dipole correction. Its k-mesh is 2×2 shifted for structures and 3×3 for energies, which are extrapolated from a Gaussian smearing of 0.2 eV. Each energy had a search for lower electronic states. rev-vdW-DF2's also tested for a magnet, and the other methods have spin only where it found one. In a bond or a structure the slab's atoms are marked (s) and the layer's (l), and z is from the slab's highest atom under the layer alone. Atoms count as bonded within 1.22 times the sum of their covalent radii plus 0.1 Å, and hollows of different stacking aren't told apart. Wavenumbers are with the slab held still, so by the reduced mass the stretch of a bond to one of its atoms is too low, by up to about half where that atom is much the lighter. The layer is held still too, so the stretch of a heavy atom's bond to one of its light atoms can be several times too low. The layer serves as the surface. Its atoms stay near their places in the lowest arrangement found in which all touch the slab, and none of the slab's moves by over about 1.8 Å. Each energy is taken against that layer alone. Whatever the equation names is added to the whole layer. Whether such a layer would form, or last at a process's temperature, isn't tested here.", "the_layer_alone_in_rev-vdW-DF2": {"copies_by_their_bonds": {"Al to 2 Al and 2 Ni": 8, "Al to 2 Al": 4}, "contacts_of_bonding_length_between_copies": {"Al–Al": 24}}, "known_errors": ["Against 9 binding energies of H, O and small molecules on Ru, Rh and Ir, derived from measurements, the mean absolute error was 0.33 eV (29% of the mean size) in rev-vdW-DF2, 0.49 (43%) in r²SCAN+rVV10, 0.33 (29%) in optB88-vdW and 0.29 (25%) in RPBE. In rev-vdW-DF2, all of them were too strong. RPBE's error is mostly that of NH₃ and two alkanes, which it binds too weakly or not at all. In rev-vdW-DF2, 7 differences between them of over 0.2 eV (0.61 on average) were 25% off, and 100% had the right sign. So rev-vdW-DF2 missed our pass mark (0.2 eV and 25%, with differences under 50% off and 85% right in sign). Trends between faces are barely tested. No measured case had a halogen, a precursor or a large ligand, or was on Mo or a compound.", "In all 26 whole reactions that were checked against tabulated enthalpies (of metal halides, carbonyls and RuO₄), all four methods put the way from the gaseous precursor to the film too far uphill, by a mean 1.6 to 1.9 eV a molecule (47% to 57% of the mean size). Their spread doesn't show this error, and how it's shared among the steps is unknown.", "That check is of clean faces. Among spectators only two values were checked, water's binding among O on Ru and CO's barrier to burning among O on Rh (with 0.44 of a layer, against the measured 0.5), and the mean absolute error was 0.18 eV (20% of the mean size) in rev-vdW-DF2, 0.33 (37%) in r²SCAN+rVV10, 0.18 (21%) in optB88-vdW and 0.27 (30%) in RPBE. These are too few for a pass.", "A lower arrangement may exist. A fragment that is no step's reactant has seldom had such a start.", "Of 161 random states and tops on covered faces, a search twice as long from another seed found one lower by over 0.1 eV for 29 (18%), by 1.12 eV at most, and only a higher one for 25. It found one for 1 of the 2 that had none.", "In 14 random cases with no spin in the narrower cells, VASP's r²SCAN+rVV10 gave the saddles' heights over their two ends within 0.008 eV of this program's on average (1.0% of their mean size), and 0.04 eV at worst."], "search": "The learned potential PET-MAD relaxed 112 starts, and then 96 changes to the lowest. The starts brought the free molecule down onto the layer, and as that could bond its centre to the surface, 72 more were docked. Another learned potential relaxed the lowest again, with more starts. DFT relaxed 3 of the proposed structures.", "reaction": "NiCp(NO)(g) → NiCp(NO)*", "its_energy_eV": {"covered": {"rev-vdW-DF2": -3.3, "r²SCAN+rVV10": -3.45, "optB88-vdW": -3.58, "RPBE": -1.77, "range": "1.81 eV, 60% of their mean size (0.28 eV without RPBE)", "signs": "agree"}, "clean": {"rev-vdW-DF2": -2.1, "r²SCAN+rVV10": -2.5, "optB88-vdW": -2.23, "RPBE": -0.57}}, "rise_from_the_clean_face_eV": {"rev-vdW-DF2": -1.2, "r²SCAN+rVV10": -0.94, "optB88-vdW": -1.34, "RPBE": -1.2, "range": "0.40 eV, 34% of their mean size (0.40 eV without RPBE)", "signs": "agree"}, "in_rev-vdW-DF2": {"bonded": "Ni to 6 Al; C to 1 Al; N to 3 Al; O to 1 Al", "bonded_on_the_clean_face": "Ni to 1 Al and 2 Ni; N to 2 Al and 1 Ni; O to 1 Al", "bonds_to_the_slab_Å": {"Ni1–Al(l)": [2.4, 2.42, 2.46, 2.61, 2.63], "Ni1–Al(s)": [2.77], "C6–Al(l)": [2.13], "N12–Al(l)": [1.96, 1.96, 2.02], "O13–Al(l)": [1.78]}, "own_bonds_Å": {"C2–C4": 1.4, "C4–C6": 1.44, "Ni1–C8": 2.3, "C6–C8": 1.47, "C2–C10": 1.42, "C8–C10": 1.42, "Ni1–N12": 2.04, "N12–O13": 1.54}, "bader_charge_e": -4.11, "bader_charges_e": {"Ni1": -1.15, "C2": -0.06, "C4": -0.07, "C6": -0.46, "C8": -0.15, "C10": -0.06, "N12": -1.48, "O13": -0.92}, "work_function_eV": {"the_layer_alone": 4.4, "with_it": 4.43}, "structure_Å": "Ni1 0.00 0.00 2.71; C2 -2.40 0.21 5.41; H3 -3.27 0.84 5.54; C4 -2.37 -1.19 5.50; H5 -3.22 -1.83 5.74; C6 -1.05 -1.65 5.20; H7 -0.64 -2.60 5.55; C8 -0.24 -0.46 4.95; H9 0.85 -0.42 5.04; C10 -1.09 0.66 5.10; H11 -0.76 1.70 5.04; N12 1.21 1.63 2.87; O13 1.58 2.09 4.29; Al(s) -0.48 -0.78 0.10; Al(l) 2.51 0.42 2.05; Al(l) -1.34 -1.98 3.12; Al(l) 1.20 -2.01 1.97; Al(l) -0.33 2.50 2.04; Al(l) -2.25 0.38 1.97; Al(l) 2.39 3.24 3.20"}, "notes": ["NiCp(NO)* is bound differently on the clean face (Ni to 1 Al and 2 Ni; N to 2 Al and 1 Ni; O to 1 Al), so the two faces' values are of unlike states."], "doubts": ["Some of these results are doubtful; see the notes after them."], "notes_on_the_results": {"doubts": ["NiCp(NO)* moves an atom of the slab or the layer by 0.89 Å, so it doesn't simply lie on the face as that was cut."]}, "run_times": ["a search for a fragment's layers with the learned potential PET-MAD (84 atoms): 852 s on 16 vCPUs (AMD EPYC).", "anneals by molecular dynamics, and relaxations with a learned potential, and not DFT (76 atoms): 113 s on one shared H100.", "relaxations with a learned potential, and not DFT, 2 runs (76 to 89 atoms): 1 to 38 s each on one shared H100.", "rev-vdW-DF2 relaxation of a slab in our DFT code, 8 runs (76 to 89 atoms): 21 to 672 s each on 16 vCPUs (AMD EPYC, Intel Xeon).", "rev-vdW-DF2 single point on a slab in our DFT code, with a search for lower electronic states, 4 runs (76 to 89 atoms): 26 to 286 s each on 16 vCPUs (AMD EPYC).", "a search for a fragment's poses with the learned potential PET-MAD (89 atoms): 1,740 s on 16 vCPUs (AMD EPYC).", "r²SCAN+rVV10 single point on a slab in our DFT code, with a search for lower electronic states, 2 runs (76 to 89 atoms): 88 to 98 s each on 16 vCPUs (AMD EPYC).", "optB88-vdW single point on a slab in our DFT code, with a search for lower electronic states, 2 runs (76 to 89 atoms): 43 to 56 s each on 16 vCPUs (Intel Xeon).", "RPBE single point on a slab in our DFT code, with a search for lower electronic states, 2 runs (76 to 89 atoms): 23 to 40 s each on 16 vCPUs (AMD EPYC, Intel Xeon).", "rev-vdW-DF2 force constants of an adsorbate by finite differences in our DFT code, 3 runs (89 atoms): 293 to 538 s each on 16 vCPUs (AMD EPYC, Intel Xeon)."]}